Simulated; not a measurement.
{"series": "Core levels after a step on hydroxylated α-Al₂O₃(0001), with 15.3 bridging OH per nm²: MCl₃ binds at O–H and loses Cl as HCl", "what_changes": "the central atom M", "about": "These values are gathered from the members' own records, and the series may have further members that aren't given here. A pair of members is compared in the methods that have both. The methods disagree on it if two put it in opposite orders, each by more than any stated margin, and it's otherwise too close to tell if one is within that margin. Signs are counted likewise. A percentage is null where the mean size is within the margin. Agreement between methods doesn't show that they're right.", "quantities": [{"quantity": "Cl 2p3/2 binding energy from the clean face's vacuum level, in eV", "methods_and_checks": ["Plane-wave PAW DFT in VASP 6.6.1, as the difference of total energies with and without a core hole, corrected on a surface for the hole's periodic images. Each functional takes the same structure, which r²SCAN+rVV10 in our DFT code relaxed, mostly from a learned potential's proposal. Each element's binding energies are tied to one measured line, so the functionals' agreement on their size shows little, and it's their changes between members that test them. The runs have a frozen core, and on our test molecules r²SCAN's 2p shifts of Al, Si, P and S were on average 6 to 7% larger than all-electron PySCF's, by up to 0.6 eV, and some metals' were off by as large a share or more. A small shift whose initial- and final-state parts nearly cancel can be off by a larger one. A member with unlike atoms of an element gives the sort that its note names. Unless the quantity names an element, that atom can be of another element from one member to the next, as the one that binds comes first. Outside metals each face has its own zero, its vacuum level, so a change of binding energy between faces includes that of their potentials, and spectra wouldn't show it as it stands. Members can differ in their site and coverage, and their own records have the known errors."], "members": [{"member": "Al (monomer)", "note": "2p3/2 of Cl in AlCl2, bonded to Al; its sort is unchecked against measurements", "r²SCAN": 202.37, "HSE06": 202.32, "PBEsol": 202.46}, {"member": "B", "note": "2p3/2 of Cl in BCl2, bonded to B; its own record has a doubt; its sort is unchecked against measurements", "r²SCAN": 204.83, "HSE06": 204.81, "PBEsol": 204.81}, {"member": "Sb", "note": "2p3/2 of Cl in Cl2Sb, bonded to Sb; its own record has a doubt; its sort is unchecked against measurements. Its energy was slow to settle, probably as electrons drifted into a level that the hole pulls down, so every functional's value may include some or all of that transfer.", "r²SCAN": 202.57, "HSE06": 202.55, "PBEsol": 202.64}], "agreement": {"margin": 0.1, "all methods": {"on_each_member's_sign": {"agree": 3, "disagree": 0}, "on_each_pair's_order": {"agree": 3, "disagree": 0}}, "HSE06 against r²SCAN": {"on_each_member's_sign": {"agree": 3, "disagree": 0}, "on_each_pair's_order": {"agree": 3, "disagree": 0}, "mean_difference": -0.03, "mean_absolute_difference_as_percent_of_the_mean_size": 0.0, "mean_absolute_difference_in_changes_between_members_as_percent_of_their_mean_size": 1.2}, "PBEsol against r²SCAN": {"on_each_member's_sign": {"agree": 3, "disagree": 0}, "on_each_pair's_order": {"agree": 3, "disagree": 0}, "mean_difference": 0.0467, "mean_absolute_difference_as_percent_of_the_mean_size": 0.0, "mean_absolute_difference_in_changes_between_members_as_percent_of_their_mean_size": 4.5}}}, {"quantity": "shift from the substrate's own line, of a surface atom that the species has changed, in eV", "methods_and_checks": ["Plane-wave PAW DFT in VASP 6.6.1, as the difference of total energies with and without a core hole, corrected on a surface for the hole's periodic images. Each functional takes the same structure, which r²SCAN+rVV10 in our DFT code relaxed, mostly from a learned potential's proposal. Each element's binding energies are tied to one measured line, so the functionals' agreement on their size shows little, and it's their changes between members that test them. The runs have a frozen core, and on our test molecules r²SCAN's 2p shifts of Al, Si, P and S were on average 6 to 7% larger than all-electron PySCF's, by up to 0.6 eV, and some metals' were off by as large a share or more. A small shift whose initial- and final-state parts nearly cancel can be off by a larger one. A member with unlike atoms of an element gives the sort that its note names. Unless the quantity names an element, that atom can be of another element from one member to the next, as the one that binds comes first. Outside metals each face has its own zero, its vacuum level, so a change of binding energy between faces includes that of their potentials, and spectra wouldn't show it as it stands. Members can differ in their site and coverage, and their own records have the known errors."], "members": [{"member": "Al (monomer)", "note": "1s of surface O bonded to 2 Al, and to Al of the species; its sort is unchecked against measurements", "r²SCAN": -0.12, "HSE06": -0.13, "PBEsol": -0.13}, {"member": "B", "note": "1s of surface O bonded to Al, and to B of the species; its own record has a doubt; its sort is unchecked against measurements", "r²SCAN": 1.94, "HSE06": 1.94, "PBEsol": 1.9}, {"member": "Sb", "note": "1s of surface O bonded to 2 Al, and to Sb of the species; its own record has a doubt; its sort is unchecked against measurements. Its energy was slow to settle, probably as electrons drifted into a level that the hole pulls down, so every functional's value may include some or all of that transfer.", "HSE06": 0.33}]}]}